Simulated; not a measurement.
{"formula": "BaTiGe3O9", "space_group": "P-6c2", "property": "large polarons", "method": {"name": "r²SCAN, by Fröhlich's model and Feynman's solution of it, from the band masses, the Born charges and the vibrations at Γ", "program": "dft", "known_error": "In our tests on six simple semiconductors and halides, the electrons' coupling lay within 20% of the value that follows from measurements in five (listed by Devreese, arXiv:cond-mat/0004497) and was half of it in CuCl (whose measured phonon we took from memory), and holes, edges of d or f bands and compounds of Pb, Bi or Po weren't tested."}, "notes": ["Masses are in electron masses, at the polar phonons' energy from each band edge, and α is the Fröhlich coupling. The model leaves out short-range forces, which can trap a carrier whatever its α.", "The remaining notes are on the crystal's structure and ground state.", "In a wide-gap oxide of Ti, V, Nb, Ta, Mo or W, the gap in r²SCAN is typically 0 to 15% below the measured edge of absorption, by our tests."], "values": {"electron_frohlich_coupling": 4.83, "electron_polaron_binding_meV": 309, "electron_polaron_mass_m_e": null, "hole_frohlich_coupling": 7.84, "hole_polaron_binding_meV": null, "hole_polaron_mass_m_e": null, "mean_longitudinal_polar_phonon_meV": 59}, "structure": {"cell": {"a": 6.825, "c": 10.201}, "sites": [["Ba", "2a", 0, 0, 0], ["Ti", "2c", "1/3", "2/3", 0], ["Ge", "6k", 0.4448, 0.0329, 0.25], ["O", "6k", 0.3929, 0.2634, 0.25], ["O", "12l", 0.1088, 0.4199, 0.1078]], "relaxed_in": "r²SCAN", "starting_structure": "a calculated one from the Materials Project"}, "ground_state": {"method": "r²SCAN", "program": "dft", "energy_above_hull_meV_per_atom": 19, "magnetic_order": "none"}, "notes_on_the_results": {"notes": ["ε∞ is 3.42 and ε₀ is 12.7, and 1/ε∞ − 1/ε₀, as a mean over directions, is 0.213. The longitudinal polar modes that screen most lie between 15 and 113 meV. One mean stands for them only roughly.", "Electrons, at Γ: the conductivity mass is 1.9, and α uses ⟨√m⟩² = 2.0. Summed over the polar modes, α is 4.83, and with a mean phonon of 59 meV the length √(ħ/2mω) is 5.7 Å. The polaron is bound by 309 meV, and its mass is 9.4. With the band's anisotropy, the coupling adds to the polaron's mass, to first order, as α = 6.34 would in a round band. By direction and band, the masses run from about 0.70 to 4.4 or more, so one mass stands for them only roughly. The polaron's mass counts as no value, since at so strong a coupling it rises steeply with any error in α, and the carrier may trap itself. Another valley at K, 0.07 eV further from the gap, is left out.", "Holes, at K: the conductivity mass is 3.9, and α uses ⟨√m⟩² = 5.3. Summed over the polar modes, α is 7.84, and with a mean phonon of 59 meV the length √(ħ/2mω) is 3.5 Å. The polaron is bound by 561 meV, and its mass is 180. With the band's anisotropy, the coupling adds to the polaron's mass, to first order, as α = 10.62 would in a round band. By direction and band, the masses run from about 1.9 to 13 or more, so one mass stands for them only roughly. The polaron's binding and mass count as no value, since so strongly coupled a carrier may well trap itself and hop, which a large polaron's model doesn't describe.", "Each band within 0.12 eV of an edge is calculated out to 0.4 Å⁻¹ from it, and interpolated smoothly between the calculated directions. The conductivity mass is from the carriers' mean squared speed in those bands, by Boltzmann's weights. Their kT is set to two fifths of the phonons' energy, so that a parabolic band's current would be carried at that energy.", "For the coupling and the range of masses, a band is taken as a parabola in each direction, which understates α and the polaron's mass where it flattens further out. Where it doesn't reach the phonons' energy, the parabola is fitted where it comes nearest to that, and is rough. In the coupling, a split-off band counts by its Boltzmann factor at 300 K, or is left out if it's over 0.04 eV away and flat in some direction. A polaron's mass is the conductivity mass times the factor that Feynman's whole solution gives for the ellipsoid that best fits its band."]}, "run_times": {"this_property": ["r²SCAN DFPT Γ-point phonons, permittivity and Born charges with their ground state (28 atoms, 48 k-points, further k-points of its own for the field's response): 98 s on 16 vCPUs (AMD EPYC).", "r²SCAN single point with band energies, 2 runs (28 atoms, 48 k-points): 25 s (bands at 42 k-points) and 25 s (bands at 56 k-points) on 16 vCPUs (AMD EPYC).", "r²SCAN single point with band energies, 2 runs (28 atoms, 48 k-points, bands at 3 k-points): 19 to 20 s each on 4 vCPUs (AMD EPYC).", "Together these used 42 vCPU-minutes."]}}